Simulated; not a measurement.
{"formula": "Sr2Pt6SiB", "space_group": "R-3m", "property": "electric field gradients and quadrupole couplings", "method": {"name": "r²SCAN", "program": "dft", "known_error": "These runs use's own PAW data, which differ from the ground state's."}, "notes": ["The gradients are for atoms at rest. Vzz is the tensor's principal value of largest size. A coupling is the size of eQVzz/h, for the isotope's tabulated quadrupole moment Q (Stone, IAEA, INDC(NDS)-0833, 2021).", "Spin–orbit coupling is left out, which can move the gradients at and beside Pt. In our tests it moved some heavy elements' by next to nothing, and Bi's in Bi₂Se₃ by over half.", "We haven't compared a gradient at Pt with measurement, so the known error doesn't cover it."], "caution": "Some of these results are doubtful; see the notes after them.", "values": {"sites": {"Sr": {"Vzz_1e21_V_per_m2": 0.82, "asymmetry": 0.0, "isotope": "87Sr", "quadrupole_coupling_size_MHz": 6.03, "highest_NQR_line_MHz": 1.0}, "Pt": {"Vzz_1e21_V_per_m2": -21.0, "asymmetry": 0.02, "Vzz_axis": "towards a neighbouring B"}, "Si": {"Vzz_1e21_V_per_m2": -5.17, "asymmetry": 0.0}, "B": {"Vzz_1e21_V_per_m2": 0.09, "asymmetry": 0.0, "isotope": "11B", "quadrupole_coupling_size_MHz": 0.088, "highest_NQR_line_MHz": 0.044}}}, "structure": {"cell": {"a": 5.888, "c": 18.041}, "sites": [["Sr", "6c", 0, 0, 0.2849], ["Pt", "18h", 0.1538, 0.8462, 0.106], ["Si", "3a", 0, 0, 0], ["B", "3b", 0, 0, 0.5]], "relaxed_in": "r²SCAN", "starting_structure": "a calculated one from the Alexandria database"}, "ground_state": {"method": "r²SCAN", "program": "dft", "energy_above_hull_meV_per_atom": 28, "magnetic_order": "none"}, "notes_on_the_results": {"notes": ["Among the atoms of Pt, Vzz lies along 3 different directions.", "By Löwdin's projections in the DFT code, Pt's d orbitals hold 8.99 electrons, and dxy + dx²−y² − (dxz + dyz)/2 − dz² is +0.30, with z along the axis of Vzz. These counts move charge from anions to cations, so they compare only between sites with like neighbours, and to about 0.03 electron. A positive imbalance makes Vzz more positive, but uneven p orbitals, which aren't counted, often outweigh it.", "The gradient at Pt is what is left of large parts that cancel.", "At Sr, Si and B, a coarser mesh of k-points may change the gradient by up to a quarter, or by 0.04 × 10²¹ V/m² where it is small."]}, "run_times": {"this_property": ["r²SCAN single point with electric field gradients (10 atoms, 2,560 k-points): 40 s on 4 vCPUs (AMD EPYC).", "r²SCAN single point with electric field gradients on a coarser k-mesh as a check (10 atoms, 11×11×11 k-mesh): 41 s on 4 vCPUs (Intel Xeon).", "r²SCAN single point (10 atoms, 675 k-points): 30 s on 4 vCPUs (AMD EPYC).", "Together these used 7.4 vCPU-minutes."]}}